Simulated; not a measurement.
{"formula": "CeSeS", "space_group": "Immm", "property": "magnetic ground state among collinear orders", "method": {"name": "r²SCAN", "program": "dft", "known_error": "On compounds of Ce, Yb and the actinides in our tests, it told rightly whether a magnet has a net moment or is an antiferromagnet in 29 of 41, and gave moments to 30 of 43 that have no magnetic order. Its competing phases and elements may have used any of our builds. Put on one zero, their energies agreed within 0.13 meV per atom in nine of ten, but about one magnetic run in fifty ended in another state."}, "notes": ["The moments are spins alone, and a site's is that within a sphere whose radius is about 0.4 of its atom's shortest bond.", "The polarisation is averaged over about 0.1 eV.", "r²SCAN leaves the 4f electron of trivalent Ce at the Fermi level, which can make an insulator a metal. A partly filled 4f shell has several states in r²SCAN, and a calculation can end in one that is up to 0.1 eV per atom above the lowest.", "r²SCAN can give a metal moments that are too large, or that the real one lacks, and can choose the wrong order.", "The moment on Ce is the spin alone, without the orbital moment, which opposes the spin and is usually larger."], "caution": "Some of these results are doubtful; see the notes after them.", "structure": {"cell": {"a": 4.155, "b": 5.422, "c": 13.418}, "sites": [["Ce", "4i", 0, 0, 0.3529], ["Se", "4g", 0, 0.251, 0], ["S", "4j", 0.5, 0, 0.2151]], "relaxed_in": "r²SCAN", "starting_structure": "a calculated one from the Alexandria database"}, "values": {"magnetic_order": "ferromagnetic", "kind_of_order_is_decided_in_this_method": false, "net_moment_μB_per_formula_unit": 0.75, "magnetisation_T": 0.12, "site_moments_μB": {"Ce": 0.77, "S": -0.03}, "spin_polarisation_at_fermi_level_percent": 96, "list_of_orders": [{"order": "spins opposed in none of the Ce–Ce pairs at 4.00 Å, half at 4.12 Å, 1/4 at 4.39 Å, half at 5.40 Å and half at 5.75 Å", "energy_meV_per_magnetic_atom": -6.0}, {"order": "spins opposed in none of the Ce–Ce pairs at 4.00 Å, all at 4.12 Å, half at 4.39 Å, half at 5.40 Å and all at 5.75 Å", "energy_meV_per_magnetic_atom": -4.6}, {"order": "spins opposed in none of the Ce–Ce pairs at 4.00 Å, all at 4.12 Å, half at 4.39 Å, none at 5.40 Å and all at 5.75 Å", "energy_meV_per_magnetic_atom": -1.5}, {"order": "spins opposed in none of the Ce–Ce pairs at 4.00 Å, none at 4.12 Å, all at 4.39 Å, none at 5.40 Å and none at 5.75 Å", "energy_meV_per_magnetic_atom": -0.2}, {"order": "parallel spins", "energy_meV_per_magnetic_atom": 0}, {"order": "spins opposed in none of the Ce–Ce pairs at 4.00 Å, all at 4.12 Å, half at 4.39 Å, all at 5.40 Å and all at 5.75 Å", "energy_meV_per_magnetic_atom": 1.4}]}, "ground_state": {"method": "r²SCAN", "program": "dft", "energy_above_hull_meV_per_atom": 0}, "notes_on_the_results": {"notes": ["By their coarse meshes of k-points, the list's energies can be several meV off.", "Learned potentials relaxed some other structures of this formula and put them higher, and DFT didn't calculate them, so one may still be lower.", "The magnetic order is undecided, since the lowest states are too close to rank with confidence. One of them has opposed spins and no net moment, and the values are for another. The pairs that S bridges at over 140° are Ce–S–Ce at 5.42 Å (143°).", "This is the lowest state found from 14 collinear starts. The list's distances and energies, per Ce, are from rougher runs with fewer k-points, on the structure to which parallel spins first relaxed. With the two compared states relaxed and with the full k-points, the best other state lies 0.4 meV per Ce higher. The list leaves out further states, from +1.2 up.", "Parallel spins gain 8.1 meV per Ce by a distortion that changes the crystal's symmetry, to which an opposed order led, and the comparison allows for that. Much of that gain may come from another filling of the f orbitals, and not from the atoms' moves.", "A distortion to a lower symmetry shifts atoms by up to 0.01 Å, which is averaged out in the structure that is given."]}}